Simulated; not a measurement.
{"material": "amorphous SiO₂/largely crystalline HfO₂ with an oxide layer of Gd, at 10.9×10¹⁴ cations/cm²", "family": "thinner and thicker dipole layers between amorphous silica and largely crystalline hafnia", "design": {"dopant": "Gd", "codopant": null, "share": 50, "cations": 12}, "added_cations_1e14_per_cm2": {"Gd": 10.88}, "method": "Learned potentials made this structure. NEP89 quenched the two films, and PET-MAD relaxed them, and then, with every mass set to 25 u, melted the middle of the stack at 5000 K, held it at 3200 K for 4.5 ps, cooled it to 1400 K in 9 ps and then to 100 K, and relaxed it. r²SCAN in VASP at 420 eV (PAW, Γ point, dipole correction) then relaxed it for up to 12 steps, towards 0.12 eV/Å. Atoms tagged 0 stayed where the potentials put them, and those tagged 2 moved as one body. A threshold shift is the vacuum step of a blank, which is the same stack with a layer of HfO₂, less this stack's. The learned potential is poor for open 4f shells, so it melted Y in place of Gd, and only the DFT relaxation tells the two apart. There Gd is trivalent, with its 4f electrons held in the core, so their levels are left out of the gap. Our DFT code has no PAW file of Eu, Gd or Yb with 4f in the core, so VASP calculated these cells. The undoped ones are our DFT code's. The blank's layer has as many cations as this one. What HSE06 adds to the blank is taken from a blank with eight. No cell was tested for whether bonds still join the silica to the hafnia.", "check_against_measurements": "At this dose the method failed its check. With La, Al and Y, mean shifts from the blank were 0.37 V off, where predicting no shift gives 0.29, though the three came out in the measured order. From the stack with no layer, which wasn't the check's zero, they were 0.20 V off. The measured values were interpolated or scaled from other doses, and the other elements and quantities are unchecked at this one. Measured with Gd alone, in other stacks: about −0.35 V from a cap of unknown dose, though +0.11 V without the gate's silicon overlayer (Caraveo-Frescas et al., Applied Physics Letters, 2012).", "limits": "There is no silicon channel, gate metal or fixed charge, and the layer was put at the interface by hand. The potentials have no explicit long-range electrostatics. PET-MAD's energies favour large dipoles more than r²SCAN's do, so it probably exaggerates differences between layers. The slab's free faces can set its gap. The melt's height is fixed by an assumed volume for each oxide, which the added thickness mostly repeats.", "note": "This is one small glass. Its step scatters from glass to glass by 0.6 to 1.2 V, depending on the layer, so only the mean of many is a prediction. A state's shares are of its weight inside VASP's PAW spheres, and another division would give other shares.", "zero_of_the_shifts": "The blank only adds HfO₂ to HfO₂, which should shift nothing, yet its vacuum step lies 0.41 ± 0.05 V from that of the stack with no layer, for an unknown cause. So the zero of these shifts is unsure by about that much, and those from the blank were mostly more negative than the measured ones.", "threshold_shift_of_all_cells_V": {"mean": -0.701, "standard_error": 0.078, "cells": 128, "mean_from_the_stack_with_no_layer": -0.291}, "r2SCAN": {"vacuum_step_hafnia_less_silica_eV": 0.011, "slab_gap_eV": 3.973, "highest_filled_state_shares": {"O": 0.93, "Si": 0.0, "Hf": 0.05, "Gd": 0.02}, "lowest_empty_state_shares": {"O": 0.4, "Si": 0.26, "Hf": 0.02, "Gd": 0.31}, "threshold_shift_V": -0.755, "largest_force_left_eV_per_angstrom": 0.1, "dopants": {"Gd": {"effective_coordination_number": 5.42, "oxygen_bond_angstrom": 2.277, "share_of_its_oxygens_on_Si": 0.44, "share_of_its_oxygens_on_Hf": 0.56}}, "Si_O_Si_bridges": 40, "oxygens_on_one_Si": 17, "O_O_bonds": 0}, "structure_from_the_learned_potentials": {"cell_angstrom": [10.5, 10.5, 31.0], "elements": "O O O Si O Si O Si O O O Si Si O Si O Si O O Si O O O Si Si O O O Si Si O Si O Si O Si O Si O Si O O Si O Si O O O O Si O O O O O O O O O O Si O Si O Si O O O O O Si O Hf Hf O Hf O O O O O O Hf O Hf Hf O Hf O Hf O O O O O Hf Hf Hf O O Hf O Hf O O O O Hf Hf O O O Hf O O O Hf O O Hf O O O Hf O O O O O O Hf O Hf O O O Hf O O Hf O O Hf O O O Gd O O Gd Gd O O Gd O O O Gd O Gd Gd Gd O Gd O O O Gd O O Gd O Gd O", "tags": "111010011010001111101001000000111001010101100100101101010011110010001110222112122122121111221112111212121121212122121122212221212111212212121221111111111111111111111111111111", "positions_angstrom": [[5.586, 5.686, 10.046], [7.78, 3.935, 16.913], [5.791, 3.376, 15.341], [3.048, 6.274, 8.695], [8.008, 6.804, 11.708], [3.704, 4.766, 6.23], [3.866, 1.414, 7.741], [6.198, 4.216, 16.644], [2.06, 9.714, 10.326], [5.513, 8.206, 5.616], [9.279, 4.802, 12.921], [8.765, 9.824, 6.548], [5.03, 0.634, 8.557], [2.208, 0.648, 5.792], [4.894, 6.955, 16.268], [5.791, 0.916, 12.581], [5.664, 7.11, 9.23], [8.51, 0.57, 17.242], [8.346, 1.702, 10.088], [8.962, 6.721, 6.739], [4.116, 4.643, 12.16], [8.94, 5.704, 8.019], [10.147, 10.12, 5.704], [5.441, 5.41, 11.662], [7.987, 1.631, 8.535], [7.657, 6.452, 5.769], [0.04, 3.918, 9.176], [5.44, 9.821, 7.666], [5.764, 9.775, 6.059], [8.961, 4.293, 8.816], [7.026, 9.092, 12.682], [6.768, 7.829, 11.775], [2.0, 3.742, 10.97], [3.611, 1.467, 6.14], [2.461, 5.691, 5.627], [0.4, 7.104, 16.594], [8.666, 0.412, 7.738], [9.412, 1.026, 11.07], [1.766, 6.825, 7.874], [1.058, 10.482, 9.342], [6.324, 6.992, 7.813], [8.346, 4.589, 10.287], [2.481, 5.098, 11.895], [6.371, 1.542, 8.608], [6.106, 6.777, 6.207], [1.953, 4.447, 13.396], [8.414, 3.063, 7.886], [5.112, 5.533, 5.804], [4.526, 0.277, 10.031], [1.471, 6.856, 6.265], [6.286, 8.218, 10.237], [1.393, 1.615, 9.326], [4.819, 0.511, 5.464], [2.709, 5.994, 10.251], [8.879, 8.308, 7.144], [6.706, 4.618, 12.243], [3.632, 4.993, 7.851], [3.628, 3.132, 5.818], [5.047, 8.182, 15.21], [8.609, 0.614, 12.407], [7.15, 0.197, 13.041], [10.365, 5.537, 16.753], [1.202, 9.896, 6.21], [1.726, 8.403, 5.73], [8.209, 5.158, 11.811], [1.096, 9.805, 7.814], [4.09, 7.516, 8.894], [7.354, 10.024, 5.731], [10.125, 10.362, 10.175], [3.77, 6.001, 15.512], [0.852, 2.921, 10.184], [10.402, 6.494, 5.998], [4.127, 9.377, 25.102], [9.384, 9.372, 25.114], [5.274, 0.624, 25.536], [3.206, 9.313, 21.378], [9.463, 4.184, 21.751], [0.348, 2.372, 23.718], [7.191, 7.761, 18.056], [5.6, 5.876, 23.717], [5.27, 4.127, 25.532], [4.371, 5.452, 19.638], [4.123, 5.874, 25.102], [8.13, 2.372, 23.532], [5.715, 0.679, 20.206], [1.465, 0.624, 24.0], [1.603, 0.476, 17.84], [8.33, 5.956, 21.412], [4.481, 9.575, 19.653], [8.417, 9.318, 18.042], [0.351, 9.374, 23.719], [8.125, 5.876, 23.531], [1.764, 0.716, 21.753], [1.697, 4.095, 21.896], [6.971, 2.345, 19.949], [1.46, 7.623, 23.996], [5.804, 4.046, 20.257], [3.094, 2.35, 21.451], [6.997, 7.633, 21.772], [2.834, 0.629, 25.475], [3.028, 9.47, 17.814], [0.027, 7.618, 25.53], [3.155, 5.821, 21.381], [5.27, 7.624, 25.533], [5.291, 3.878, 17.935], [6.924, 0.608, 21.883], [8.088, 0.624, 25.493], [3.261, 3.91, 18.541], [4.125, 2.374, 25.104], [4.284, 4.08, 21.72], [2.873, 5.871, 23.513], [9.502, 7.629, 21.474], [1.461, 4.122, 23.997], [2.879, 9.385, 23.515], [4.384, 2.448, 19.751], [5.605, 9.377, 23.723], [8.426, 2.333, 21.404], [9.792, 2.534, 19.814], [2.83, 4.125, 25.471], [9.382, 2.37, 25.114], [0.345, 5.871, 23.714], [3.368, 1.66, 14.275], [8.085, 7.625, 25.488], [6.715, 4.125, 24.014], [0.027, 4.121, 25.532], [1.999, 9.298, 19.785], [2.878, 2.372, 23.514], [9.452, 0.575, 21.507], [2.831, 7.626, 25.465], [4.486, 0.211, 17.186], [8.387, 9.349, 21.402], [1.777, 7.517, 21.803], [9.379, 5.87, 25.113], [7.072, 5.63, 19.76], [8.084, 4.123, 25.488], [8.134, 9.382, 23.532], [0.365, 4.144, 20.312], [0.031, 0.621, 25.535], [6.974, 4.139, 21.901], [6.72, 0.625, 24.017], [4.293, 0.645, 21.643], [5.604, 2.374, 23.724], [6.715, 7.625, 24.014], [1.918, 5.44, 19.652], [1.931, 2.776, 19.678], [5.418, 6.964, 12.256], [1.748, 1.408, 15.933], [2.625, 9.634, 15.705], [2.379, 6.696, 12.459], [3.749, 3.841, 14.673], [2.806, 7.812, 14.406], [10.386, 2.558, 15.296], [2.705, 3.386, 16.684], [3.266, 8.195, 11.083], [1.49, 7.701, 17.637], [10.492, 2.2, 11.398], [0.833, 7.05, 15.027], [0.638, 7.543, 19.886], [9.729, 9.32, 19.528], [8.374, 5.938, 17.813], [3.771, 0.853, 11.976], [0.148, 4.713, 14.583], [7.18, 0.431, 14.644], [8.316, 2.011, 15.792], [9.701, 5.742, 19.651], [6.172, 5.883, 16.467], [3.568, 9.402, 12.86], [4.793, 10.438, 15.135], [4.235, 7.545, 21.358], [7.155, 9.726, 19.741], [0.564, 0.685, 19.828], [9.504, 7.904, 16.973], [5.642, 7.572, 19.593], [4.353, 7.62, 17.659]]}, "structure_after_r2SCAN": {"cell_angstrom": [10.5, 10.5, 31.0], "elements": "O O O Si O Si O Si O O O Si Si O Si O Si O O Si O O O Si Si O O O Si Si O Si O Si O Si O Si O Si O O Si O Si O O O O Si O O O O O O O O O O Si O Si O Si O O O O O Si O Hf Hf O Hf O O O O O O Hf O Hf Hf O Hf O Hf O O O O O Hf Hf Hf O O Hf O Hf O O O O Hf Hf O O O Hf O O O Hf O O Hf O O O Hf O O O O O O Hf O Hf O O O Hf O O Hf O O Hf O O O Gd O O Gd Gd O O Gd O O O Gd O Gd Gd Gd O Gd O O O Gd O O Gd O Gd O", "tags": "111010011010001111101001000000111001010101100100101101010011110010001110222112122122121111221112111212121121212122121122212221212111212212121221111111111111111111111111111111", "positions_angstrom": [[5.586, 5.693, 10.022], [7.784, 3.888, 16.769], [5.854, 3.304, 15.142], [3.048, 6.274, 8.695], [8.031, 6.801, 11.652], [3.704, 4.766, 6.23], [3.866, 1.414, 7.741], [6.215, 4.173, 16.442], [2.052, 9.796, 10.349], [5.513, 8.206, 5.616], [9.3, 4.776, 12.827], [8.765, 9.824, 6.548], [5.03, 0.634, 8.557], [2.208, 0.648, 5.792], [4.974, 6.945, 16.082], [5.848, 0.952, 12.494], [5.666, 7.116, 9.222], [8.777, 0.538, 17.076], [8.365, 1.717, 10.081], [8.962, 6.721, 6.739], [4.134, 4.648, 12.087], [8.94, 5.704, 8.019], [10.147, 10.12, 5.704], [5.461, 5.422, 11.639], [7.987, 1.631, 8.535], [7.657, 6.452, 5.769], [0.04, 3.918, 9.176], [5.44, 9.821, 7.666], [5.764, 9.775, 6.059], [8.961, 4.293, 8.816], [7.084, 9.113, 12.594], [6.801, 7.834, 11.733], [2.078, 3.704, 10.883], [3.611, 1.467, 6.14], [2.461, 5.691, 5.627], [0.42, 7.133, 16.38], [8.666, 0.412, 7.738], [9.44, 1.038, 11.053], [1.766, 6.825, 7.874], [1.048, 10.497, 9.328], [6.324, 6.992, 7.813], [8.306, 4.579, 10.252], [2.509, 5.114, 11.8], [6.371, 1.542, 8.608], [6.106, 6.777, 6.207], [1.961, 4.454, 13.263], [8.414, 3.063, 7.886], [5.112, 5.533, 5.804], [4.534, 0.213, 10.004], [1.471, 6.856, 6.265], [6.303, 8.229, 10.202], [1.362, 1.622, 9.241], [4.819, 0.511, 5.464], [2.686, 5.961, 10.216], [8.879, 8.308, 7.144], [6.714, 4.627, 12.227], [3.632, 4.993, 7.851], [3.628, 3.132, 5.818], [5.163, 8.188, 15.058], [8.66, 0.64, 12.403], [7.18, 0.205, 12.974], [10.433, 5.562, 16.602], [1.202, 9.896, 6.21], [1.726, 8.403, 5.73], [8.207, 5.157, 11.766], [1.096, 9.805, 7.814], [4.09, 7.516, 8.894], [7.354, 10.024, 5.731], [10.112, 10.361, 10.147], [3.834, 6.008, 15.322], [0.888, 2.917, 10.143], [10.402, 6.494, 5.998], [4.086, 9.285, 24.814], [9.342, 9.28, 24.826], [5.232, 0.532, 25.248], [3.187, 9.248, 21.141], [9.424, 4.094, 21.507], [0.306, 2.28, 23.43], [7.167, 7.736, 17.768], [5.558, 5.784, 23.429], [5.228, 4.035, 25.243], [4.352, 5.399, 19.417], [4.082, 5.782, 24.814], [8.088, 2.28, 23.243], [5.667, 0.619, 19.911], [1.424, 0.532, 23.712], [1.728, 0.462, 17.671], [8.317, 5.871, 21.161], [4.462, 9.473, 19.458], [8.396, 9.29, 17.82], [0.309, 9.282, 23.431], [8.084, 5.784, 23.242], [1.732, 0.638, 21.496], [1.657, 4.02, 21.633], [6.924, 2.274, 19.67], [1.418, 7.531, 23.708], [5.771, 3.974, 19.997], [3.06, 2.274, 21.186], [6.962, 7.554, 21.492], [2.792, 0.537, 25.187], [3.082, 9.435, 17.674], [-0.014, 7.527, 25.241], [3.125, 5.746, 21.139], [5.228, 7.533, 25.245], [5.23, 3.868, 17.675], [6.865, 0.528, 21.596], [8.046, 0.533, 25.205], [3.206, 3.876, 18.34], [4.083, 2.282, 24.816], [4.236, 3.996, 21.453], [2.831, 5.779, 23.225], [9.453, 7.553, 21.224], [1.42, 4.03, 23.709], [2.837, 9.293, 23.226], [4.347, 2.406, 19.487], [5.564, 9.285, 23.434], [8.37, 2.255, 21.136], [9.735, 2.476, 19.571], [2.789, 4.034, 25.182], [9.34, 2.278, 24.826], [0.303, 5.779, 23.426], [3.37, 1.66, 14.135], [8.043, 7.533, 25.199], [6.674, 4.033, 23.725], [-0.015, 4.029, 25.244], [1.996, 9.224, 19.55], [2.836, 2.28, 23.225], [9.386, 0.501, 21.251], [2.789, 7.534, 25.177], [4.636, 0.16, 17.139], [8.345, 9.277, 21.141], [1.731, 7.414, 21.542], [9.338, 5.778, 24.825], [7.058, 5.543, 19.516], [8.042, 4.032, 25.199], [8.092, 9.29, 23.244], [0.323, 4.055, 20.079], [-0.01, 0.529, 25.246], [6.936, 4.04, 21.626], [6.678, 0.534, 23.729], [4.252, 0.592, 21.352], [5.562, 2.282, 23.435], [6.673, 7.533, 23.726], [1.898, 5.337, 19.387], [1.889, 2.712, 19.437], [5.454, 6.975, 12.228], [1.717, 1.367, 15.743], [2.723, 9.676, 15.583], [2.422, 6.719, 12.376], [3.773, 3.841, 14.55], [2.831, 7.825, 14.329], [10.385, 2.539, 15.115], [2.642, 3.383, 16.481], [3.317, 8.265, 11.04], [1.565, 7.726, 17.354], [10.545, 2.19, 11.365], [0.792, 7.099, 14.805], [0.617, 7.457, 19.624], [9.681, 9.225, 19.301], [8.377, 5.914, 17.597], [3.764, 0.946, 11.934], [0.176, 4.682, 14.478], [7.199, 0.363, 14.581], [8.341, 1.993, 15.654], [9.676, 5.648, 19.446], [6.226, 5.836, 16.239], [3.631, 9.464, 12.805], [4.864, 10.454, 15.039], [4.18, 7.47, 21.148], [7.134, 9.697, 19.461], [0.514, 0.609, 19.567], [9.538, 7.918, 16.793], [5.646, 7.474, 19.402], [4.362, 7.579, 17.45]]}, "run_times": ["melt and quench of 2 cells with the learned potential PET-MAD, 64 runs (174 atoms): 2,160 to 6,438 s each on 4 vCPUs (AMD EPYC, Intel Xeon).", "r²SCAN relaxation in VASP, 128 runs (174 atoms): 1,332 to 7,507 s each on 16 vCPUs (AMD EPYC, Intel Xeon).", "HSE06 single point in VASP, 4 runs (174 atoms): 1,498 to 1,744 s each on 16 vCPUs (AMD EPYC)."]}